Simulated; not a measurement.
{"formula": "Bi2GeSe4", "space_group": "R-3m", "property": "refractive index and optical absorption", "method": {"name": "r²SCAN+rVV10 by independent particles, moved to HSE06's gap, without excitons, local fields, phonons or spin–orbit coupling", "program": "dft", "known_error": "In our test on PbTe, whose gap spin–orbit coupling nearly closes, this method falsely made it a solar cell of 28% efficiency."}, "notes": ["Local fields would lower the index and the absorption most for light polarised perpendicular to its layers. In our tests on four layered semiconductors, that index less the one within the layers was 0.2 to 0.6 too high, so a large birefringence may be half the real one, and a small one many times too small or of the wrong sign. If p, d or f levels of Bi form a band edge, spin–orbit coupling mixes them, which can brighten a weak or forbidden transition, though not one that parity forbids.", "The onsets share the error of HSE06's gap. In our tests on 56 compounds of Tl, Pb or Bi, HSE06 without spin–orbit coupling missed the measured gap by 0.5 eV on average, and was usually too wide.", "Coordinates of k are in the reciprocal axes of the conventional cell.", "The remaining notes are on the crystal's structure and ground state.", "The ground state's two gaps alone don't show whether spin–orbit coupling has inverted the bands.", "Without spin–orbit coupling, the gap in r²SCAN+rVV10 of a compound of Pb, Bi or Po can be far wider than the real one, as it is in PbTe and Bi₂Te₃.", "With spin–orbit coupling a gap in r²SCAN+rVV10 is usually too narrow, unless the bands are inverted, so it needn't be nearer the real one than the gap without."], "caution": "Some of these results are doubtful; see the notes after them.", "values": {"refractive_index_at_long_wavelengths": 4.44, "electronic_permittivity": 19.7, "refractive_index_at_589_nm": 6.22, "refractive_index_at_589_nm_by_polarisation": {"across c": 6.58, "along c": 5.47}, "birefringence_at_long_wavelengths": 0.196, "birefringence_at_589_nm": 1.111, "abbe_number": null, "onset_of_direct_absorption_at_1_per_μm_eV": 1.29, "onset_above_band_gap_eV": 0.43, "onset_of_direct_absorption_at_10_per_μm_eV": 1.67, "direct_absorption_at_589_nm_per_μm": 40, "efficiency_of_an_ideal_solar_cell_0.5_μm_thick_by_direct_absorption_percent": 21.0}, "structure": {"cell": {"a": 4.092, "c": 39.117}, "sites": [["Bi", "6c", 0, 0, 0.4237], ["Ge", "3a", 0, 0, 0], ["Se", "6c", 0, 0, 0.1307], ["Se", "6c", 0, 0, 0.2935]], "relaxed_in": "r²SCAN+rVV10", "starting_structure": "a calculated one from the Alexandria database"}, "ground_state": {"method": "r²SCAN+rVV10", "program": "dft", "energy_above_hull_meV_per_atom": 27, "magnetic_order": "none"}, "notes_on_the_results": {"notes": ["Spin–orbit coupling takes much of HSE06's gap, so this spectrum, which lacks it, may be far from the real one.", "Every transition is moved up by 0.20 eV, which makes the least direct gap 0.86 eV, as in HSE06. That is also its band gap.", "The transition across r²SCAN+rVV10's least direct gap, at the zone-boundary point k = (0, 0, 1.5), is weak: its Kane energy 2|p|²/m is 0.44 eV, as a mean over polarisations (0.00 across c and 1.3 along c). The first transition at that point whose mean Kane energy is 1 eV or more lies 0.85 eV higher.", "Direct absorption that is under 1 per μm, but can still matter in a thick piece, begins at the least direct gap of 0.86 eV.", "Up to 8 eV, the mean ε₂, smoothed, has a peak of 49 at 2.8 eV.", "Light of 589 nm lies above the direct gap, so the index there is the real part of a complex one, which we haven't tested and which can change fast with the wavelength. The mean index rises by 0.0518 from 656 to 486 nm, for an Abbe number of 100.7, which doesn't count, since the crystal absorbs at or near those wavelengths.", "Sunlight (AM1.5G) offers 52.2 mA/cm² above the band gap of 0.86 eV, of which a film 500 nm thick on a mirror, with no reflection at its front, absorbs 40.4. With only the radiative loss of a perfect absorber with that gap, a film's efficiency would be 21.0%.", "Spin–orbit coupling, which is left out, narrows the least direct gap by 0.54 eV, and may move the onsets by as much. A solar cell's efficiency could be far from this one.", "Spin–orbit coupling may invert these bands, which would make this spectrum's edge false."]}, "run_times": {"this_property": ["HSE06 single point with band energies (7 atoms, 100 k-points, bands at 4 k-points): 54 s on 16 vCPUs (AMD EPYC).", "r²SCAN+rVV10 single point with independent-particle optics, 2 runs (7 atoms, 196 k-points): 22 s (1 k-point for the optics, 12 empty bands) and 3.5 min (35 empty bands) on 4 vCPUs (AMD EPYC).", "Together these used 30 vCPU-minutes."]}}